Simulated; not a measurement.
{"formula": "Fe2NiAl", "space_group": "P4/mmm", "property": "orbital make-up of the electronic states", "method": {"name": "r²SCAN, with Löwdin's projections of the states", "program": "our DFT code", "known_error": "In our tests on 61 crystals, our DFT code and VASP agreed within 0.05 eV on a centre and 1 point on a share nine times in ten, but another choice of orbitals often changes a share by 10 to 60% of itself, and typically moves a centre by 0.1 eV, or by 0.3 for an early metal's d and 0.7 for a metal's p."}, "notes": ["Our DFT code projects the states on free atoms' orbitals, made orthogonal by Löwdin's method, and our own script averages over energy, so counts and shares are approximate.", "A shell's centre is the mean energy of the middle 80% of its filled states, over all its element's atoms, and its marks are the means around their 10% and 90% points. Its count includes its share of the bonds, so a formally empty shell has one too.", "Energies are from the Fermi level, and states are counted down to −12 eV, or −17 for Al 3p. A shell may have gaps between its marks, so its centre is a mean and needn't be a level. Weight in a distant band can pull a mark far out, and the centre too.", "Densities of states are of both spins, and are converged to about 5%, except beside narrow peaks and in dips. Those at the Fermi level are averaged over about 0.1 eV, so beside a steep edge they take in its tail.", "The rest of the states lies in shells that aren't named, such as most elements' outer s, or in no orbital, as between the atoms. Most metals' empty p shells aren't projected on, so their neighbours' counts and shares take in part of that weight.", "The remaining notes are on the crystal's structure and ground state.", "r²SCAN puts the magnetic metals Cr, Fe and Co too low in energy beside many of their compounds, so one that has been made can seem unstable, most of all where that element is among its competing phases.", "r²SCAN can give a metal moments that are too large, or that the real one lacks, and can choose the wrong order."], "caution": "The crystal's structure or ground state is in some doubt; see the notes after the results.", "structure": {"cell": {"a": 3.509, "c": 3.84}, "sites": [["Fe", "2e", 0, 0.5, 0.5], ["Ni", "1a", 0, 0, 0], ["Al", "1c", 0.5, 0.5, 0]], "relaxed_in": "r²SCAN", "starting_structure": "a calculated one from the Alexandria database"}, "values": {"filled_shells": {"Fe 3d": {"electrons_per_atom": 6.7, "centre_eV": -2.88, "lower_mark_eV": -4.8, "upper_mark_eV": -1.0}, "Ni 3d": {"electrons_per_atom": 8.9, "centre_eV": -2.3, "lower_mark_eV": -4.0, "upper_mark_eV": -1.0}, "Al 3p": {"electrons_per_atom": 2.6, "centre_eV": -4.13, "lower_mark_eV": -7.2, "upper_mark_eV": -1.2}}, "states_at_the_fermi_level_per_eV_per_atom": 0.71, "mean_states_per_eV_per_atom_in_ranges_from_the_fermi_level": {"−1.5 to 0 eV": 0.9, "−0.3 to 0 eV": 0.55, "0 to 0.3 eV": 0.66, "0 to 1.5 eV": 0.72}, "shares_at_the_fermi_level_percent": {"Fe 3d": 56, "Ni 3d": 26, "Al 3p": 10, "the rest": 8}, "states_at_the_fermi_level_per_eV_per_atom_of_its_element": {"Fe 3d": 0.8, "Ni 3d": 0.74, "Al 3p": 0.28}}, "ground_state": {"method": "r²SCAN", "program": "our DFT code", "energy_above_hull_meV_per_atom": 82, "magnetic_order": "ferromagnetic"}, "notes_on_the_results": {"notes": ["Within 1.5 eV of the Fermi level the density of states, per eV and atom and averaged over about 0.1 eV, is highest (1.74) at the lower end of that range. Within 1.5 eV of the Fermi level it is lowest (0.46) at +0.50 eV.", "The remaining notes are on the crystal's structure and ground state.", "Another structure of this formula, one from OQMD in space group F-43m, lies 33 meV per atom below the crystal."]}, "run_times": {"this_property": ["Our DFT code, r²SCAN single point with density of states (4 atoms, 900 k-points, 6,137-point k-mesh for the density of states, spin-polarised): 77 s on 4 vCPUs (Intel Xeon)."]}}